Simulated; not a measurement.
{"formula": "BiB3O6", "space_group": "Pca2_1", "property": "Seebeck coefficient against doping and temperature", "of": {"carriers": "holes"}, "method": {"name": "Boltzmann equation at a constant relaxation time, on r²SCAN's bands with spin–orbit coupling", "program": "The DFT code and BoltzTraP2 26.3.1", "known_error": "In our only tests with gaps over 1 eV in r²SCAN, on three oxides and TiCoSb, whose gaps reach 2.2 eV, it fell short of all 14 measured coefficients, typically by a third. Our checks add no k-points between the lines that a note describes, so a value can occasionally be off by several times what they show, above all where many bands cross near an edge, as in a supercell."}, "notes": ["Each mass is that of one parabolic band with as many holes and the same conductivity or Seebeck coefficient.", "While one sign of carrier conducts, the coefficient depends on how the relaxation time changes with energy, and not on its length. The second set of values has scattering in proportion to the density of states, which in doped crystals missed measurements by more, nearly always falling short, and sometimes had the wrong sign.", "Doping only moves the Fermi level in the static crystal's bands, which is crude at 10²¹ per cm³. Phonon drag and polarons are left out, and whether the crystal can be so doped or so heated isn't calculated.", "The remaining notes are on the crystal's structure and ground state.", "With spin–orbit coupling a gap in r²SCAN is usually too narrow, so it needn't be nearer the real one than the gap without."], "caution": "Some of these results are doubtful; see the notes after them.", "values": {"net_doping_per_cm3": [1e+18, 1e+19, 1e+20, 1e+21], "seebeck_coefficient_microvolt_per_K": {"300 K": [698, 500, 304, 136], "600 K": [785, 587, 389, 197], "900 K": [819, 621, 422, 225]}, "seebeck_coefficient_with_scattering_by_density_of_states_microvolt_per_K": {"300 K": [638, 440, 244, 80], "600 K": [742, 543, 347, 166], "900 K": [794, 596, 398, 207]}, "seebeck_coefficient_by_axis_microvolt_per_K": {"a": {"300 K": [750, 553, 368, 245], "600 K": [null, null, null, null], "900 K": [null, null, null, null]}, "b": {"300 K": [719, 521, 325, 151], "600 K": [791, 593, 394, 197], "900 K": [815, 616, 418, 217]}, "c": {"300 K": [684, 486, 291, 123], "600 K": [778, 580, 382, 194], "900 K": [820, 621, 423, 228]}}, "conductivity_over_relaxation_time_1e18_per_ohm_m_s": {"300 K": [0.012, 0.12, 1.2, 10], "600 K": [0.0092, 0.092, 0.91, 8.4], "900 K": [0.0077, 0.077, 0.76, 7.3]}, "conductivity_over_relaxation_time_by_axis_1e18_per_ohm_m_s": {"a": {"300 K": [0.00028, 0.0028, 0.027, 0.28], "600 K": [null, null, null, null], "900 K": [null, null, null, null]}, "b": {"300 K": [0.014, 0.14, 1.4, 13], "600 K": [0.012, 0.12, 1.2, 11], "900 K": [0.0098, 0.098, 0.97, 9.2]}, "c": {"300 K": [0.023, 0.23, 2.2, 17], "600 K": [0.015, 0.15, 1.5, 14], "900 K": [0.013, 0.13, 1.3, 12]}}, "fermi_level_below_the_valence_band_top_eV": {"300 K": [-0.15, -0.09, -0.03, 0.05], "600 K": [-0.36, -0.24, -0.12, 0.01], "900 K": [-0.59, -0.41, -0.23, -0.04]}, "conductivity_mass_in_electron_masses": {"300 K": [2.3, 2.3, 2.4, 2.8], "600 K": [3.1, 3.1, 3.1, 3.3], "900 K": [3.7, 3.7, 3.7, 3.9]}, "seebeck_mass_in_electron_masses": {"300 K": [4.9, 4.9, 4.9, 5.3], "600 K": [4.8, 4.8, 4.8, 4.7], "900 K": [4.1, 4.1, 4.1, 4.0]}, "highest_power_factor_over_relaxation_time_1e10_W_per_m_K2_s": {"300 K": 18, "600 K": 33, "900 K": 37}, "doping_at_that_power_factor_per_cm3": {"300 K": 9e+20, "600 K": 1e+21, "900 K": 1e+21}, "seebeck_coefficient_at_that_power_factor_microvolt_per_K": {"300 K": 141, "600 K": 197, "900 K": 225}, "gap_of_these_bands_eV": 3.46}, "structure": {"cell": {"a": 18.464, "b": 4.461, "c": 4.288}, "sites": [["Bi", "4a", 0.1622, 0.1548, 0], ["B", "4a", 0.0016, 0.8245, 0.0808], ["B", "4a", 0.0723, 0.6717, 0.5529], ["B", "4a", 0.2128, 0.634, 0.5298], ["O", "4a", 0.0181, 0.8722, 0.7263], ["O", "4a", 0.0602, 0.3617, 0.628], ["O", "4a", 0.0679, 0.7365, 0.2231], ["O", "4a", 0.1458, 0.7572, 0.6621], ["O", "4a", 0.2116, 0.3093, 0.5374], ["O", "4a", 0.2244, 0.7466, 0.2114]], "relaxed_in": "r²SCAN", "starting_structure": "a calculated one from the Materials Project"}, "ground_state": {"method": "r²SCAN", "program": "dft", "energy_above_hull_meV_per_atom": 0, "magnetic_order": "none"}, "notes_on_the_results": {"notes": ["The bands have a gap of 3.46 eV, against a gap of 4.51 eV without spin–orbit coupling.", "The sums count the calculated bands' states within 1.2 eV of the band edges, with BoltzTraP2's limit on the Fermi function's argument (fd._FD_XMAX) set to 60. For the second set, our script finds the mean squared velocity at each energy in bins of 0.005 meV, on up to eight randomly shifted k-meshes.", "BoltzTraP2 interpolated the bands from 1,125 k-points that symmetry leaves distinct, and misses further points near the edges by about 2 meV. The crystal's lattice planes lie up to 18.5 Å apart, so each k-point near a band edge was put on a line of 16 across the zone, at right angles to those planes. As a check, the sums were repeated with lines of half as many, and with a Fourier series that is smoother from one line to the next, each time with other random shifts. That changes the given tables of Seebeck coefficients and conductivities by 3% or less, with a coefficient's size taken as at least 86 μV/K and at most 500. Any that it changes by over 5%, or doesn't give, is null, as is an axis's coefficient wherever its conductivity is. So is any mass or power factor that rests on one, or itself changes by over 10%, or whose best doping isn't settled.", "The values without an axis are for grains of all orientations side by side. It can conduct under 5% as well along a as it does at best, so the coefficient there is of little use.", "The highest power factor is sought among the dopings of 10¹⁷ to 10²¹ per cm³ that give the coefficient the carriers' own sign, and leave the Fermi level within 0.5 eV of the gap. At 600 and 900 K it is still rising at one of those limits.", "The remaining notes are on the crystal's structure and ground state.", "Without spin–orbit coupling, a wide gap in r²SCAN of an oxide of Bi is typically within about 10% of the measured edge of absorption."]}, "run_times": {"this_property": ["r²SCAN+SOC single point with band energies, 3 runs (40 atoms, 30 k-points): from 58 s (bands at 36 k-points) to 2.8 min (bands at 136 k-points) on 16 vCPUs (AMD EPYC), summing to 5.7 min.", "r²SCAN+SOC single point with band energies, 6 runs (40 atoms, 30 k-points): from 3.8 min to 9.3 min (both of those: bands at 155 k-points) on 16 vCPUs (Intel Xeon), summing to 38 min.", "BoltzTraP2, band interpolation and Boltzmann transport, 3 runs (40 atoms, 40 bands): from 33 s (625 irreducible k-points) to 90 s (1,125 irreducible k-points) on 4 vCPUs (AMD EPYC), summing to 3.4 min.", "Together these used 12 vCPU-hours."]}}